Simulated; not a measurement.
{"formula": "Ge8Se7S", "space_group": "P-1", "property": "lattice thermal conductivity", "of": {"temperature_K": 600}, "method": {"name": "the phonons' Boltzmann equation with three-phonon, four-phonon and isotope scattering, and wave-like tunnelling between branches, on forces from r²SCAN+rVV10", "program": "The DFT code, phono3py 4.13 and FourPhonon 1.3, with our own scripts for the force constants", "known_error": "In our test of r²SCAN+rVV10 near 300 K on 14 crystals of layers or chains, and none of molecules, it was typically a factor of 1.4 from the measured value, and mostly too high."}, "notes": ["The conductivity is the ordered model's. Scattering by disorder is left out, so the disordered alloy's may be several times lower, above all where it mixes unlike masses.", "The conductivity is a mean over directions, for the perfect lattice as it is at 0 K, whether or not that survives to this temperature.", "The force constants were fitted to the forces in 142 randomly displaced supercells, with Born charges found by perturbation theory with r²SCAN.", "Across weak bonds the value is the least sure: in three layered crystals, other random supercells moved it by 11 to 24%, and the ratio of the best direction to the worst by up to 37%.", "The strongest bonds set the cubic forces' share, which says little of a loosely held atom.", "The carriers' medians are weighted by the heat that each mode carries, and that of the free path needn't be the product of the other two. These medians follow whichever modes still carry the heat, so more scattering can raise them.", "The carriers' speed along a direction is only its part that way, and the figures that name no direction are of the mean.", "Branches are counted from the lowest at each wavevector.", "The phonons' mesh has 125 wavevectors, and a listed mode's share of the heat is that of all its equivalent wavevectors together. The modes nearest Γ also stand for the longer waves that the mesh misses, so their shares, and those of the lowest frequencies, depend on the mesh. The four-phonon rates are sampled at random, so the lifetime and share of a mode that is scattered mostly that way can be far off.", "Tunnelling between branches is in the conductivity, and is left out of the shares of the heat and of the medians.", "The grains' walls are taken to scatter every phonon. The values by axis within one grain have the bulk crystal's tunnelling.", "This cell is nearly made up of copies of a smaller one, whose branches it folds together, so tunnelling's share isn't settled. In our test, on structures that a learned potential relaxed and with its forces, practically pure MgO, Si and AlN in cells of 16 to 64 atoms got 11 to 25% less conductivity than in their own cells, and up to 22% of it counted as tunnelling, against under 1%.", "Wavevectors q are in the reciprocal axes of the conventional cell."], "caution": "The crystal's structure or ground state is in some doubt; see the notes after the results.", "values": {"conductivity_W_per_m_K": 1.9, "conductivity_by_axis_W_per_m_K": {"a": 2.8, "b": 2.8, "c": 1.0}, "principal_conductivities_W_per_m_K": [0.76, 1.5, 3.3], "isotopically_pure_conductivity_W_per_m_K": 1.9, "conductivity_in_100_nm_grains_W_per_m_K": 1.6, "conductivity_by_axis_within_one_100_nm_grain_W_per_m_K": {"a": 2.4, "b": 2.4, "c": 0.81}, "frequency_below_which_heat_is_carried_in_100_nm_grains_cm-1": {"50%": 43, "90%": 91}, "percent_of_heat_by_the_lowest_three_branches_in_100_nm_grains": 44, "lattice_thermal_diffusivity_mm2_per_s": 1.1, "isochoric_heat_capacity_MJ_per_m3_K": 1.75, "heat_carriers": {"median_free_path_nm": 16, "median_speed_km_per_s": 1.7, "median_lifetime_ps": 8.8, "percent_of_heat_capacity_that_carries_half_the_heat": 1.6}, "heat_carriers_along_the_best_direction": {"median_speed_km_per_s": 1.5, "median_lifetime_ps": 7.9, "percent_of_heat_capacity_that_carries_half_the_heat": 1.5}, "heat_carriers_along_the_worst_direction": {"median_speed_km_per_s": 1.2, "median_lifetime_ps": 16, "percent_of_heat_capacity_that_carries_half_the_heat": 0.24}, "frequency_below_which_heat_is_carried_cm-1": {"50%": 39, "90%": 88}, "percent_of_heat_by_frequency_cm-1": {"0 to 20": 13, "20 to 30": 11, "30 to 40": 28, "40 to 50": 14, "50 to 60": 10, "60 to 70": 6, "70 to 80": 5, "80 to 90": 4, "90 to 100": 4, "over 100": 5}, "percent_of_heat_by_branch": {"1": 18, "2": 15, "3": 18, "4": 7, "5": 6, "6": 2, "7 to 96": 35}, "modes_that_carry_the_most_heat": [{"branch": 3, "at": "q = (1/5, 0, 0)", "equivalent_wavevectors": 2, "frequency_cm-1": 32, "speed_km_per_s": 3.6, "lifetime_ps": 15, "percent_of_heat": 2.3}, {"branch": 3, "at": "q = (0, 1/5, 0)", "equivalent_wavevectors": 2, "frequency_cm-1": 32, "speed_km_per_s": 3.6, "lifetime_ps": 15, "percent_of_heat": 2.2}, {"branch": 3, "at": "q = (0, 0, 1/5)", "equivalent_wavevectors": 2, "frequency_cm-1": 18, "speed_km_per_s": 2.9, "lifetime_ps": 32, "percent_of_heat": 2.1}, {"branch": 3, "at": "q = (0, 1/5, 1/5)", "equivalent_wavevectors": 2, "frequency_cm-1": 33, "speed_km_per_s": 3.2, "lifetime_ps": 15, "percent_of_heat": 1.5}, {"branch": 3, "at": "q = (1/5, 1/5, 1/5)", "equivalent_wavevectors": 2, "frequency_cm-1": 36, "speed_km_per_s": 3.3, "lifetime_ps": 12, "percent_of_heat": 1.5}, {"branch": 3, "at": "q = (1/5, 0, 1/5)", "equivalent_wavevectors": 2, "frequency_cm-1": 33, "speed_km_per_s": 3.2, "lifetime_ps": 14, "percent_of_heat": 1.5}, {"branch": 1, "at": "q = (0, 1/5, 0)", "equivalent_wavevectors": 2, "frequency_cm-1": 14, "speed_km_per_s": 1.7, "lifetime_ps": 39, "percent_of_heat": 1.3}, {"branch": 3, "at": "q = (1/5, 1/5, 0)", "equivalent_wavevectors": 2, "frequency_cm-1": 37, "speed_km_per_s": 3.2, "lifetime_ps": 12, "percent_of_heat": 1.3}], "heat_capacity_weighted_anharmonic_linewidth_percent_of_frequency": 2.3, "cubic_forces_at_classical_thermal_displacements_percent_of_harmonic": 27, "four_phonon_percent_of_heat_carrying_phonons_scattering": 17, "tunnelling_percent_of_conductivity": null}, "structure": {"cell": {"a": 8.805, "b": 8.805, "c": 11.539, "alpha": 73.81, "beta": 73.65, "gamma": 62.17}, "sites": [["Ge", "2i", 0.088, 0.2162, 0.1227], ["Ge", "2i", 0.0898, 0.4721, 0.6256], ["Ge", "2i", 0.1533, 0.0244, 0.8768], ["Ge", "2i", 0.1587, 0.7781, 0.3762], ["Ge", "2i", 0.3332, 0.7267, 0.6297], ["Ge", "2i", 0.3495, 0.4641, 0.1214], ["Ge", "2i", 0.4004, 0.2845, 0.8785], ["Ge", "2i", 0.409, 0.0274, 0.3754], ["Se", "2i", 0.0305, 0.5211, 0.1459], ["Se", "2i", 0.1023, 0.0964, 0.3512], ["Se", "2i", 0.1471, 0.1537, 0.6481], ["Se", "2i", 0.2808, 0.7701, 0.1469], ["Se", "2i", 0.358, 0.3437, 0.3496], ["Se", "2i", 0.3936, 0.4076, 0.6505], ["Se", "2i", 0.4698, 0.9778, 0.8529], ["S", "2i", 0.2156, 0.7361, 0.8467]], "relaxed_in": "r²SCAN+rVV10", "starting_structure": "an ordered model of a disordered alloy, made by putting other elements into a structure from the Materials Project or the Crystallography Open Database and relaxing it with the learned potential PET-OMat"}, "ground_state": {"method": "r²SCAN+rVV10", "program": "dft", "energy_above_hull_meV_per_atom": 30, "magnetic_order": "none"}, "notes_on_the_results": {"notes": ["The direction of the lowest principal value lies 1° from the normal to a and b.", "The conductivity would be 20% higher without four-phonon scattering, and 2% lower in the relaxation-time approximation.", "Our own correction for the longest sound waves, which phono3py's mesh samples poorly, gives 11% of the conductivity.", "Tunnelling isn't calculated again for the mean values without four-phonon scattering, with one isotope of each element and in grains, but is held at 0.28 W/(m K).", "By the fitted force constants, the lowest optical mode at Γ is 35 cm⁻¹, with 52% of its kinetic energy on Ge and 46% on Se; and the lowest mode of the waves that double the cell, at q = (0, 0, 1/2), is 24 cm⁻¹, with 50% of its kinetic energy on Ge and 47% on Se. Under 40 cm⁻¹ the fit can be off by tens of cm⁻¹, and can hide a weak instability.", "A separate calculation of its harmonic spectrum, by frozen waves, found no imaginary mode at its own wavevectors.", "The remaining notes are on the crystal's structure and ground state.", "At its size, the gap in r²SCAN+rVV10 is typically 20 to 40% too narrow, by our tests, and can be under half the real one."]}, "run_times": {"this_property": ["Drawing of randomly displaced supercells: 7 s on 4 vCPUs (AMD EPYC).", "r²SCAN+rVV10 single point, 28 runs: from 3 s (128 atoms, 2 k-points) to 5 s (160 atoms, 6 k-points) on one H100 GPU, summing to 1.9 min.", "r²SCAN+rVV10 single point, 32 runs: from 24 s (128 atoms, 2 k-points) to 2.0 min (160 atoms, 6 k-points) on 16 vCPUs, summing to 32 min.", "r²SCAN+rVV10 single point, 86 runs: from 55 s (128 atoms, 2 k-points) to 13 min (128 atoms, 4 k-points) on 4 vCPUs, summing to 4.5 h.", "r²SCAN DFPT permittivity and Born charges with their ground state (32 atoms, 48 k-points, 100-point k-mesh for the density and further k-points of its own for the field's response): 9.8 min on 32 vCPUs (AMD EPYC).", "phono3py and FourPhonon, phonon Boltzmann transport with three-phonon scattering and randomly sampled four-phonon processes, after a fit of force constants to given forces (32 atoms, 125 three-phonon q-points): 32 min on 32 vCPUs (AMD EPYC).", "Together these used 49 vCPU-hours and 1.9 min of an H100."]}}